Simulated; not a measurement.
{"formula": "CoPO4", "space_group": "Pnma", "property": "orbital make-up of the electronic states", "method": {"name": "r²SCAN+U (U = 2.3 eV on Co), with Löwdin's projections of the states", "program": "our DFT code", "known_error": "In our tests on eleven compounds of Cr to Ni, VASP's U, which acts on other orbitals than our DFT code's, gave the d states 1 to 9 points more of the valence edge, in one made the lowest empty state another band's, and moved the d states' centre up by up to 0.4 eV and the anion's p down by up to 0.6 in the five where those were compared, while another choice of orbitals often changes a share by 10 to 60% of itself."}, "notes": ["Our DFT code projects the states on free atoms' orbitals, made orthogonal by Löwdin's method, and our own script averages over energy, so counts and shares are approximate.", "A shell's centre is the mean energy of the middle 80% of its filled states, over all its element's atoms, and its marks are the means around their 10% and 90% points. Its count includes its share of the bonds, so a formally empty shell has one too.", "What a shell has below the lowest energy that is counted, as in the 2s bands of N, O and F, is left out, so its count can be short.", "Energies are from the valence-band top, and states are counted down to −12 eV. A shell may have gaps between its marks, so its centre is a mean and needn't be a level. Weight in a distant band can pull a mark far out, and the centre too.", "The U lowers the filled states of the shell that it acts on and raises the empty ones, so these figures depend on its size.", "The shares of the highest filled and the lowest empty state are means over any states that are degenerate with them. Those within 0.3 eV can differ, since a flatter band nearby can outweigh that state.", "The rest of the states lies in shells that aren't named, such as most elements' outer s, or in no orbital, as between the atoms. Most metals' empty p shells aren't projected on, so their neighbours' counts and shares take in part of that weight.", "The remaining notes are on the crystal's structure and ground state.", "In our tests on oxides, the gap in r²SCAN with a U missed measured ones by 0.5 eV on average, and was about as often too wide as too narrow.", "r²SCAN+U can choose the wrong magnetic order, or give one to a crystal that really has none."], "caution": "The crystal's structure or ground state is in some doubt; see the notes after the results.", "values": {"filled_shells": {"Co 3d": {"electrons_per_atom": 6.8, "centre_eV": -4.64, "lower_mark_eV": -7.1, "upper_mark_eV": -1.1}, "P 3p": {"electrons_per_atom": 1.0, "centre_eV": -5.12, "lower_mark_eV": -6.9, "upper_mark_eV": -2.4}, "O 2p": {"electrons_per_atom": 5.0, "centre_eV": -2.96, "lower_mark_eV": -6.7, "upper_mark_eV": -0.5}}, "shares_within_0.3_eV_of_the_valence_band_top_percent": {"O 2p": 87, "Co 3d": 11, "the rest": 2}, "shares_within_0.3_eV_of_the_conduction_band_bottom_percent": {"Co 3d": 82, "O 2p": 16, "P 3p": 1, "the rest": 1}, "shares_of_the_highest_filled_state_percent": {"O 2p": 93, "Co 3d": 7, "the rest": 1}, "shares_of_the_lowest_empty_state_percent": {"Co 3d": 85, "O 2p": 13, "P 3p": 1, "the rest": 1}}, "structure": {"cell": {"a": 9.592, "b": 5.817, "c": 4.8}, "sites": [["Co", "4c", 0.2312, 0.25, 0.0509], ["P", "4c", 0.4079, 0.25, 0.6134], ["O", "4c", 0.066, 0.25, 0.8464], ["O", "4c", 0.3782, 0.25, 0.301], ["O", "8d", 0.161, 0.5433, 0.2652]], "relaxed_in": "r²SCAN+U (U = 2.3 eV on Co)", "starting_structure": "a calculated one from the Materials Project"}, "ground_state": {"method": "r²SCAN+U", "program": "our DFT code", "energy_above_hull_meV_per_atom": 53, "magnetic_order": "antiferromagnetic", "kind_of_order_is_decided_in_this_method": false}, "notes_on_the_results": {"notes": ["The remaining notes are on the crystal's structure and ground state.", "Another structure of this formula, one from the Materials Project in space group Cmcm, lies 38 meV per atom below the crystal.", "The electrons with a U may settle in several states, and this is the lowest that a search found in this cell."]}, "run_times": {"this_property": ["Our DFT code, r²SCAN+U single point with density of states (24 atoms, 90 k-points, 720-point k-mesh for the density of states, spin-polarised): 94 s on 16 vCPUs (AMD EPYC)."]}}